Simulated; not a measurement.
{"formula": "TiSn9O20", "space_group": "C2/m", "property": "point defect", "of": {"defect": "interstitial Ti"}, "method": {"name": "HSE06 supercell at one k-point, with the atoms held where r²SCAN left them after a search in PBEsol, and corrected for its size", "program": "VASP 6.6.1, with our DFT code for the band gap and the permittivities, and pydefect 0.10.1 for the correction", "known_error": "This sort of defect wasn't checked systematically, but donors' levels deeper than 0.1 eV were 0.3 eV from measured ones on average, and anion vacancies' 0.5 eV."}, "notes": ["Charges from +4 to +2 were calculated, in a supercell of 90 atoms whose images lie 10.0 Å apart. There, at one mean-value k-point, away from Γ, VASP relaxed ten defect structures with PBEsol, and then, with r²SCAN, the best at each charge that the defect held. A relaxation stops, often at its first step in the second functional, once it is predicted to gain under 4 meV more in the first or 8 meV in the second, and that gain is counted. One that runs out of steps may have up to 50 meV left. The size correction (after Kumagai and Oba) uses a static permittivity of 12.7 to 17.0 by axis.", "Where Ti has a partly filled d or f shell, its levels are less sure, since its structures and spins come from semilocal functionals, and a hybrid too can misplace such a shell.", "But for a few atoms, the crystal's cell is nearly 5 copies of a smaller one. The smaller cell's bands and phonon branches are folded into this one's zone, so a gap may be direct, or a state or mode lie at Γ, only by that folding.", "Each charge's spin was chosen at a k-point that splits degenerate levels, and in PBEsol unless another came close there, so a higher one may be the true one. Only its likeliest places were calculated, so a lower one may have been missed. Only the nearest neighbours are listed, so longer bonds may be left out.", "In such a compound of Ti, HSE06's gap may be too wide as well as too narrow, and the levels' depths err with it.", "The remaining notes are on the crystal's structure and ground state.", "The gap in r²SCAN is typically 20 to 30% too narrow, by our tests."], "caution": "Some of these results are doubtful; see the notes after them.", "structure": {"cell": {"a": 14.379, "b": 6.705, "c": 7.425, "beta": 92.48}, "sites": [["Ti", "2a", 0, 0, 0], ["Sn", "2c", 0, 0, 0.5], ["Sn", "4i", 0.1976, 0, 0.1988], ["Sn", "4i", 0.1994, 0, 0.7015], ["Sn", "4i", 0.3992, 0, 0.4013], ["Sn", "4i", 0.4012, 0, 0.9022], ["O", "4g", 0, 0.2987, 0], ["O", "4i", 0.0565, 0, 0.2469], ["O", "4i", 0.1329, 0, 0.9428], ["O", "4i", 0.2599, 0, 0.4554], ["O", "4i", 0.338, 0, 0.1451], ["O", "4i", 0.4618, 0, 0.6567], ["O", "8j", 0.1009, 0.1946, 0.5952], ["O", "8j", 0.1999, 0.3056, 0.1976]], "relaxed_in": "r²SCAN", "starting_structure": "a calculated one from the Materials Project"}, "values": {"host_band_gap_eV": 3.27, "stable_charges": null, "transition_levels": [{"charges": "+4/+3", "above_valence_band_eV": 2.32, "below_conduction_band_eV": 0.95}, {"charges": "+3/+2", "above_valence_band_eV": null, "below_conduction_band_eV": null}, {"charges": "+2/+1", "above_valence_band_eV": null, "below_conduction_band_eV": null}, {"charges": "+1/0", "above_valence_band_eV": null, "below_conduction_band_eV": null}]}, "ground_state": {"method": "r²SCAN", "program": "our DFT code", "energy_above_hull_meV_per_atom": 11, "magnetic_order": "none"}, "notes_on_the_results": {"notes": ["VASP then ran HSE06 on three of the defect's structures and on the perfect cell, with the atoms held. Those are the states that were stable in r²SCAN or might become so, with any other spin that lay lowest in PBEsol but that neither of the two could hold, and the hybrid hasn't tested any other charge. The valence-band top is the perfect cell's highest level, moved by r²SCAN's step from its k-point to the true top, and the gap of 3.3 eV is HSE06's by our DFT code. These values leave out spin–orbit coupling, which hardly changes the ground state's gap.", "As the Fermi level rises through the gap, the defect's charge seems to go from +4 to +3, then +2, then +1, then 0. (+4/+3) lies 2.32 eV above the valence-band top and 0.95 eV below the conduction-band bottom. (+3/+2) isn't settled: at a charge of +2, a further electron may well be held like the one before it, but this method can't show by how much. (+2/+1) isn't settled: at a charge of +2, a further electron may well be held like the one before it, but this method can't show by how much. (+1/0) isn't settled: at a charge of +1, a further electron may well be held like the one before it, but this method can't show by how much. It isn't known whether the defect can turn negative.", "Counting from the valence-band top, the study from r²SCAN's energies, in the same gap, has (+4/+3) at 2.36 eV; (+3/+2) not settled; (+2/+1) not settled; (+1/0) not settled. Not all of that study's levels are settled.", "At a charge of +4, it has 4 O at 1.80 to 1.99 Å, and one Ti atom has moved 1.9 Å away from it. At a charge of +3, with one unpaired electron and 93% of the atoms' spin on two Ti, it has 6 O at 1.87 to 2.17 Å.", "At a charge of +2, HSE06 leaves a force of 1.2 eV/Å, net of any in the perfect cell, on an atom of a localised state that misses being stable by 0.19 eV, so that state might gain up to some tenths of an eV by relaxing.", "These further numbers aren't settled. By HSE06's own states, at +4, +3 and +2, (+3/+2) lies 0.04 eV inside the conduction band."]}, "run_times": {"this_property": ["Our DFT code, r²SCAN single point (30 atoms, 36 k-points): 18 s on 4 vCPUs (Intel Xeon).", "Our DFT code, HSE06 single point (30 atoms, 36 k-points): 89 s on 16 vCPUs (AMD EPYC).", "Our DFT code, r²SCAN single point with band energies (30 atoms, 50 k-points, bands at 4 k-points): 29 s on 4 vCPUs (Intel Xeon Platinum 8488C).", "Our DFT code, r²SCAN DFPT Γ-point phonons, permittivity and Born charges with their ground state (30 atoms, 48 k-points, further k-points of its own for the field's response): 3.4 min on 16 vCPUs (AMD EPYC).", "pydefect, finite-size charge corrections, 16 runs: 2 to 4 s each on 4 vCPUs, summing to 45 s.", "Its runs, timed or not, include those on the perfect crystal, and the semilocal search for the defect's structures."]}}